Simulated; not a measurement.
{"formula": "FeRh4IrPt2", "space_group": "P2/m", "property": "magnetocrystalline anisotropy and orbital moments", "method": {"name": "r²SCAN with spin–orbit coupling, in the projected form, by second variation, summed by tetrahedra", "program": "dft", "known_error": "On 20 ferromagnetic metals in our tests, given their measured structures and orders, it had the measured easy direction for 16 and the anisotropy constant within a factor of two for 10, but another order can reverse its sign. r²SCAN has no unique form for spins that can tilt. On 60 random magnets with small cells, in the DFT code but with smearing, older PAW data and coarser k-meshes, the spin–orbit part in its multicollinear form, which we trust less, differed from the projected form's by a median of 21%, and had the other sign for 6. In the projected form, second variation came within 10% of self-consistent runs for 56 of the 58 of those that had both."}, "notes": ["With so heavy an element, second variation can be a third off a self-consistent result.", "The anisotropy is for 0 K, and includes the dipolar energy. We haven't tested the orbital moments against measurements.", "An element's sites are numbered as they come in the structure.", "The remaining notes are on the crystal's structure and ground state.", "r²SCAN puts the magnetic metals Cr, Fe and Co too low in energy beside many of their compounds, so one that has been made can seem unstable, most of all where that element is among its competing phases.", "r²SCAN can give a metal moments that are too large, or that the real one lacks, and can choose the wrong order."], "values": {"anisotropy_constant_MJ_per_m3": 1.33, "anisotropy_energy_meV_per_magnetic_atom": 0.93, "easy_axis": "[−0.21 0 1]", "hard_axis": "b", "direction_is_clear_of_the_k_point_error": true, "orbital_moments_μB": {"spins along [−0.21 0 1]": {"Fe": 0.091, "Rh1": 0.007, "Rh2": 0.013}, "spins along [1 0 0.15]": {"Fe": 0.059, "Rh1": -0.006, "Rh2": 0.017}}}, "structure": {"cell": {"a": 4.662, "b": 2.72, "c": 9.016, "beta": 100.38}, "sites": [["Fe", "1a", 0, 0, 0], ["Rh", "2m", 0.2562, 0, 0.7596], ["Rh", "2n", 0.2401, 0.5, 0.2381], ["Ir", "1e", 0.5, 0.5, 0], ["Pt", "1f", 0, 0.5, 0.5], ["Pt", "1g", 0.5, 0, 0.5]], "relaxed_in": "r²SCAN", "starting_structure": "a calculated one from the Alexandria database"}, "ground_state": {"method": "r²SCAN", "program": "dft", "energy_above_hull_meV_per_atom": 63, "magnetic_order": "antiferromagnetic"}, "notes_on_the_results": {"notes": ["In the calculated order, spins are parallel out to 2.72 Å, and opposed in all of the Fe–Fe pairs at 4.66 Å and in all at 5.40 Å. The real crystal's pattern can be another.", "Spin–orbit coupling is added to the collinear state by second variation. In r²SCAN the spin moments within atomic spheres are Fe ±3.32, Rh1 ±0.03, Rh2 ±0.23 μB.", "The easiest direction is [−0.21 0 1]. Spins along [1 0 0.15] cost 0.93 meV per magnetic atom more, and along b, the hardest, 0.99. The barrier between the first two is K = 1.33 MJ/m³, to within about 0.07 from the k-points and how they are summed.", "In meV per magnetic atom, the energy along [1 0 0.15] less that along [−0.21 0 1] is made of +0.82 from spin–orbit coupling in second variation with smearing, +0.08 from removing the smearing and +0.04 from the dipolar fields between the atoms (without a sample's shape). Half the change in each element's spin–orbit energy is Fe +0.82, Rh −0.45, Ir +0.06, Pt +0.58. That splits what two elements cause together equally between them, and would add up to the first part if second order were exact.", "Orbital moments are means over a site's atoms, projected on orthogonalised (Löwdin) atomic orbitals, in second variation, and positive where parallel to the atom's spin.", "The dipolar part is summed over the spin density of the run without spin–orbit coupling. It leaves out each atom's field on itself, taking an atom to be all the points that lie nearest to it.", "In its projected form, r²SCAN sees the spin density only along the direction that is being tested, so a tilt of the spins away from that direction has no exchange field.", "The finest k-mesh has 5,184 points. The directions' energies are summed on it by tetrahedra, which have no smearing but converge more slowly with the k-mesh. The density, the spin and orbital moments and the elements' shares have a Gaussian smearing of 0.1 eV. The PAW data and the cutoff, of 627 eV, are the defaults of the DFT code."]}, "run_times": {"this_property": ["r²SCAN single point (16 atoms, 192 k-points, spin-polarised): 32 s on 16 vCPUs (Intel Xeon).", "NumPy and SciPy, dipolar sum over the spin density: 5 s on 16 vCPUs (Intel Xeon).", "r²SCAN single point with force-theorem magnetic anisotropy, continued from the converged state, 3 runs (16 atoms, 192 k-points, spin-polarised): from 94 s to 21 min (5,184-point k-mesh for the non-self-consistent bands) on 16 vCPUs (Intel Xeon), summing to 28 min.", "Together these used 7.6 vCPU-hours."]}}